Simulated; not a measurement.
{"formula": "CrSbS4", "space_group": "C2/m", "property": "lattice thermal conductivity", "of": {"temperature_K": 600}, "method": {"name": "the phonons' Boltzmann equation with three-phonon, four-phonon and isotope scattering but none by spins, and wave-like tunnelling between branches, on forces from r²SCAN+rVV10", "program": "The DFT code, phono3py 4.13 and FourPhonon 1.3, with our own scripts for the force constants", "known_error": "In our test of r²SCAN+rVV10 near 300 K on 14 crystals of layers or chains, and none of molecules, it was typically a factor of 1.4 from the measured value, and mostly too high. None of those was a metal or a magnet, or held hydrogen."}, "notes": ["The crystal is taken as perfectly ordered, and any mixing of its elements on one kind of site, as in a solid solution, would usually lower the conductivity, and greatly if their masses differ widely.", "The conductivity is a mean over directions, for the perfect lattice as it is at 0 K, whether or not that survives to this temperature.", "The force constants were fitted to the forces in 118 randomly displaced supercells, with Born charges found by perturbation theory with PBEsol+U, on the crystal as relaxed in that, with a U of 2.8 eV on Cr.", "Across weak bonds the value is the least sure: in three layered crystals, other random supercells moved it by 11 to 24%, and the ratio of the best direction to the worst by up to 37%.", "The forces are those of the antiferromagnetic state that was calculated, at 0 K. Heat that the spins carry is left out, and so is their scattering of phonons. That scattering would lower the lattice's part, above all where the spins are disordered. In our test at 300 K, MnF₂, MnO and MnTe, and NiO and Fe₂O₃ with a U, came out at 0.7 to 1.4 times their measured conductivities, but Cr₂O₃ at 3.4 times.", "The strongest bonds set the cubic forces' share, which says little of a loosely held atom.", "The carriers' medians are weighted by the heat that each mode carries, and that of the free path needn't be the product of the other two. These medians follow whichever modes still carry the heat, so more scattering can raise them.", "The carriers' speed along a direction is only its part that way, and the figures that name no direction are of the mean.", "Branches are counted from the lowest at each wavevector.", "The phonons' mesh has 2,090 wavevectors, and a listed mode's share of the heat is that of all its equivalent wavevectors together. The modes nearest Γ also stand for the longer waves that the mesh misses, so their shares, and those of the lowest frequencies, depend on the mesh.", "Tunnelling between branches is in the conductivity, and is left out of the shares of the heat and of the medians.", "The grains' walls are taken to scatter every phonon. The values by axis within one grain include tunnelling.", "An element's sites are numbered in the order in which the structure lists them.", "The heat capacity and the diffusivity too are the vibrations' alone.", "Wavevectors q are in the reciprocal axes of the conventional cell.", "The values leave out spin–orbit coupling.", "The remaining notes are on the crystal's structure and ground state.", "Without a U, the gap in r²SCAN+rVV10 of a compound with moments on an open d shell can be several times too narrow.", "r²SCAN+rVV10 can choose the wrong magnetic order, or give one to a crystal that really has none."], "values": {"conductivity_W_per_m_K": 8.7, "conductivity_by_axis_W_per_m_K": {"a": 1.5, "b": 14, "c": 11}, "principal_conductivities_W_per_m_K": [1.2, 11, 14], "isotopically_pure_conductivity_W_per_m_K": 8.8, "conductivity_in_100_nm_grains_W_per_m_K": 5.6, "conductivity_by_axis_within_one_100_nm_grain_W_per_m_K": {"a": 0.83, "b": 9.7, "c": 6.5}, "frequency_below_which_heat_is_carried_in_100_nm_grains_cm-1": {"50%": 88, "90%": 163}, "percent_of_heat_by_the_lowest_three_branches_in_100_nm_grains": 71, "lattice_thermal_diffusivity_mm2_per_s": 4.6, "isochoric_heat_capacity_MJ_per_m3_K": 1.91, "heat_carriers": {"median_free_path_nm": 45, "median_speed_km_per_s": 3.3, "median_lifetime_ps": 10, "percent_of_heat_capacity_that_carries_half_the_heat": 1.7}, "heat_carriers_along_the_best_direction": {"median_speed_km_per_s": 3.0, "median_lifetime_ps": 8.5, "percent_of_heat_capacity_that_carries_half_the_heat": 1.7}, "heat_carriers_along_the_worst_direction": {"median_speed_km_per_s": 1.6, "median_lifetime_ps": 41, "percent_of_heat_capacity_that_carries_half_the_heat": 0.1}, "frequency_below_which_heat_is_carried_cm-1": {"50%": 68, "90%": 148}, "percent_of_heat_by_frequency_cm-1": {"0 to 40": 27, "40 to 60": 16, "60 to 80": 13, "80 to 100": 14, "100 to 120": 11, "120 to 140": 7, "140 to 160": 4, "160 to 180": 2, "180 to 200": 2, "over 200": 3}, "percent_of_heat_by_branch": {"1": 13, "2": 24, "3": 41, "4": 8, "5": 8, "6": 2, "7 to 18": 3}, "modes_that_carry_the_most_heat": [{"branch": 3, "at": "q = (1/5, 1/19, 0)", "equivalent_wavevectors": 4, "frequency_cm-1": 31, "speed_km_per_s": 5.7, "lifetime_ps": 58, "percent_of_heat": 2.3}, {"branch": 3, "at": "q = (0, 0, 1/11)", "equivalent_wavevectors": 2, "frequency_cm-1": 32, "speed_km_per_s": 6.3, "lifetime_ps": 80, "percent_of_heat": 2.1}, {"branch": 3, "at": "q = (1/5, 0, −1/11)", "equivalent_wavevectors": 2, "frequency_cm-1": 33, "speed_km_per_s": 6.1, "lifetime_ps": 63, "percent_of_heat": 1.6}, {"branch": 3, "at": "q = (0, 1/19, 0)", "equivalent_wavevectors": 2, "frequency_cm-1": 30, "speed_km_per_s": 6.0, "lifetime_ps": 67, "percent_of_heat": 1.6}, {"branch": 3, "at": "q = (0, 1/19, 1/11)", "equivalent_wavevectors": 4, "frequency_cm-1": 43, "speed_km_per_s": 6.0, "lifetime_ps": 30, "percent_of_heat": 1.3}, {"branch": 3, "at": "q = (1/5, 1/19, −1/11)", "equivalent_wavevectors": 4, "frequency_cm-1": 43, "speed_km_per_s": 5.9, "lifetime_ps": 27, "percent_of_heat": 1.1}, {"branch": 2, "at": "q = (0, 1/19, 1/11)", "equivalent_wavevectors": 4, "frequency_cm-1": 27, "speed_km_per_s": 3.8, "lifetime_ps": 59, "percent_of_heat": 1.0}, {"branch": 3, "at": "q = (1/5, 0, 1/11)", "equivalent_wavevectors": 2, "frequency_cm-1": 33, "speed_km_per_s": 5.8, "lifetime_ps": 49, "percent_of_heat": 1.0}], "heat_capacity_weighted_anharmonic_linewidth_percent_of_frequency": 1.7, "cubic_forces_at_classical_thermal_displacements_percent_of_harmonic": 22, "four_phonon_percent_of_heat_carrying_phonons_scattering": 8, "tunnelling_percent_of_conductivity": 1}, "structure": {"cell": {"a": 11.88, "b": 3.547, "c": 6.092, "beta": 99.84}, "sites": [["Cr", "2a", 0, 0, 0], ["Sb", "2d", 0, 0.5, 0.5], ["S", "4i", 0.1228, 0, 0.3585], ["S", "4i", 0.3854, 0, 0.1198]], "relaxed_in": "r²SCAN+rVV10", "starting_structure": "a calculated one from the Alexandria database"}, "ground_state": {"method": "r²SCAN+rVV10", "program": "dft", "energy_above_hull_meV_per_atom": 19, "magnetic_order": "antiferromagnetic"}, "notes_on_the_results": {"notes": ["The direction of the lowest principal value lies along the normal to b and c.", "The conductivity would be 10% higher without four-phonon scattering, and 7% lower in the relaxation-time approximation.", "Our own correction for the longest sound waves, which phono3py's mesh samples poorly, gives 8% of the conductivity.", "By the fitted force constants, the lowest optical mode at Γ is 117 cm⁻¹, moving the atoms mostly along b, with 44% of its kinetic energy on Sb, 31% on S (30% on S2) and 25% on Cr; and the lowest mode of the waves that double the cell, at the zone-boundary point q = (1, 0, 0), is 26 cm⁻¹, moving the atoms mostly along b, with 42% of its kinetic energy on Sb, 41% on S (21% on S2 and 20% on S1) and 17% on Cr. Under 40 cm⁻¹ the fit can be off by tens of cm⁻¹, and can hide a weak instability. A mode can be low because its atoms are heavy, so these shares needn't show which atom is held most loosely.", "A separate calculation of its harmonic spectrum, by frozen waves, found no imaginary mode at its own wavevectors."]}, "run_times": {"this_property": ["Drawing of randomly displaced supercells: 2 s on 4 vCPUs (AMD EPYC).", "r²SCAN+rVV10 single point, 122 runs (spin-polarised): from 12 s (36 atoms, 2×2×2 k-mesh) to 51 s (60 atoms, 16 k-points) on 16 vCPUs (AMD EPYC), summing to 48 min.", "PBEsol+U single point, 12 runs (12 atoms, spin-polarised): from 7 s (24 k-points, light settings) to 14 s (48 k-points) on 4 vCPUs (AMD EPYC), summing to 2.0 min.", "PBEsol+U single point (12 atoms, 192 k-points, spin-polarised): 12 s on 16 vCPUs (AMD EPYC).", "PBEsol+U search for the lowest filling of the orbitals, 2 runs (12 atoms, 15 k-points, spin-polarised, light settings): 4 to 5 s each on 4 vCPUs (AMD EPYC).", "PBEsol+U relaxation, 2 runs (12 atoms, spin-polarised): 12 s (180 k-points, 2 steps) and 16 s (80 k-points, 8 steps) on 16 vCPUs (AMD EPYC).", "PBEsol+U single point with band energies, 2 runs (12 atoms, 180 k-points, spin-polarised): 14 s (bands at 21 k-points) and 21 s (bands at 169 k-points) on 16 vCPUs (AMD EPYC).", "PBEsol+U DFPT permittivity and Born charges with their ground state (12 atoms, 180 k-points, further k-points of its own for the field's response, spin-polarised): 91 s on 16 vCPUs (AMD EPYC).", "phono3py and FourPhonon, phonon Boltzmann transport with three-phonon scattering and randomly sampled four-phonon processes, after a fit of force constants to given forces (6 atoms, 2,090 three-phonon q-points): 5.5 min on 16 vCPUs (AMD EPYC).", "Together these used 15 vCPU-hours."]}}